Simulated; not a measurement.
{"formula": "Tl2TcF6", "space_group": "P-3m1", "property": "orbital make-up of the electronic states", "method": {"name": "r²SCAN, with Löwdin's projections of the states", "program": "our DFT code", "known_error": "In our tests on 61 crystals, our DFT code and VASP agreed within 0.05 eV on a centre and 1 point on a share nine times in ten, but another choice of orbitals often changes a share by 10 to 60% of itself, and typically moves a centre by 0.1 eV, or by 0.3 for an early metal's d and 0.7 for a metal's p."}, "notes": ["Our DFT code projects the states on free atoms' orbitals, made orthogonal by Löwdin's method, and our own script averages over energy, so counts and shares are approximate.", "A shell's centre is the mean energy of the middle 80% of its filled states, over all its element's atoms, and its marks are the means around their 10% and 90% points. Its count includes its share of the bonds, so a formally empty shell has one too.", "What a shell has below the lowest energy that is counted, as in the 2s bands of N, O and F, is left out, so its count can be short.", "Energies are from the valence-band top, and states are counted down to −12 eV, or −17 for Tl 6s. A shell may have gaps between its marks, so its centre is a mean and needn't be a level. Weight in a distant band can pull a mark far out, and the centre too.", "The shares of the highest filled and the lowest empty state are means over any states that are degenerate with them. Those within 0.3 eV can differ, since a flatter band nearby can outweigh that state.", "The rest of the states lies in shells that aren't named, such as most elements' outer s, or in no orbital, as between the atoms. Most metals' empty p shells aren't projected on, so their neighbours' counts and shares take in part of that weight.", "These states are calculated without spin–orbit coupling, which would split Tl 6p.", "The remaining notes are on the crystal's structure and ground state.", "r²SCAN can choose the wrong magnetic order, or give one to a crystal that really has none."], "caution": "The crystal's structure or ground state is in some doubt; see the notes after the results.", "values": {"filled_shells": {"Tl 6s": {"electrons_per_atom": 1.9, "centre_eV": -2.65, "lower_mark_eV": -5.7, "upper_mark_eV": -1.6}, "Tl 6p": {"electrons_per_atom": 0.4, "centre_eV": -4.4, "lower_mark_eV": -6.1, "upper_mark_eV": -2.0}, "Tc 4d": {"electrons_per_atom": 4.5, "centre_eV": -3.23, "lower_mark_eV": -6.2, "upper_mark_eV": -0.1}, "F 2p": {"electrons_per_atom": 5.5, "centre_eV": -4.04, "lower_mark_eV": -5.9, "upper_mark_eV": -2.6}}, "shares_within_0.3_eV_of_the_valence_band_top_percent": {"Tc 4d": 62, "F 2p": 34, "Tl 6s": 2, "Tl 6p": 1, "the rest": 1}, "shares_within_0.3_eV_of_the_conduction_band_bottom_percent": {"Tc 4d": 81, "F 2p": 16, "Tl 6p": 2, "the rest": 1}, "shares_of_the_highest_filled_state_percent": {"Tc 4d": 59, "F 2p": 37, "Tl 6s": 3, "the rest": 1}, "shares_of_the_lowest_empty_state_percent": {"Tc 4d": 81, "F 2p": 14, "Tl 6p": 4, "the rest": 1}}, "structure": {"cell": {"a": 5.991, "c": 4.772}, "sites": [["Tl", "2d", "1/3", "2/3", 0.3037], ["Tc", "1a", 0, 0, 0], ["F", "6i", 0.1565, 0.8435, 0.7754]], "relaxed_in": "r²SCAN", "starting_structure": "a calculated one from the Open Quantum Materials Database"}, "ground_state": {"method": "r²SCAN", "program": "our DFT code", "energy_above_hull_meV_per_atom": 0, "magnetic_order": "antiferromagnetic"}, "notes_on_the_results": {"notes": ["The remaining notes are on the crystal's structure and ground state.", "Without a U, the gap in r²SCAN of a compound with moments on an open d shell can be several times too narrow."]}, "run_times": {"this_property": ["Our DFT code, r²SCAN single point with density of states (18 atoms, 5×5×5 k-mesh, 11×11×11 k-mesh for the density of states, spin-polarised): 2.5 min on 16 vCPUs (Intel Xeon)."]}}